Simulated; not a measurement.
{"subject": "Diffusion of N as an interstitial along the Σ7 (321)[-111] symmetric tilt boundary of RuAl (CsCl type)", "series": ["Interstitials diffusing along the Σ7 (321)[-111] symmetric tilt boundary of RuAl (CsCl type), in which the moving element changes", "Diffusion of N as an interstitial along grain boundaries of RuAl (CsCl type), in which the boundary changes"], "method": "Plane-wave PAW r²SCAN, at a cutoff of 510 eV, with no spin–orbit coupling, zero-point energy, tunnelling or entropy. The periodic cell has 180 sites and one defect, 9.4 Å from its images. Its size is fixed, as are the atoms at its second boundary, 12.2 Å away. The perfect crystal's cell has 128 sites, and meshes that are about as dense. A learned potential proposed the defect's forms and the hops between them, some of several atoms at once, within about 4.5 Å of the boundary. An optimiser of ours then relaxed on r²SCAN's forces the forms that might be lowest, and the forms and saddles of the lowest routes, aiming at 0.03 eV/Å, on 4 k-points and with a Gaussian smearing of 0.25 eV. Those runs had no spin. Hops in which atoms pass from site to site in a ring round the cell, or that take an antisite about half its width from the rest of the defect, were left out. Each relaxed hop was traced from end to end, in steps that move no atom by more than about 1 Å, so a short one may have no points but its ends and its top. No frequencies were calculated. Each energy is a single point on 23 k-points, with a search for lower electronic states, extrapolated from a smearing of 0.15 eV. There the program solves a few k-points and interpolates to the rest, and the search's trials take a coarser mesh. The other methods are such single points on r²SCAN's deciding structures, on 23 k-points, scaled to their own volume of RuAl: PBEsol (480 eV, lengths × 0.9975) and RPBE (480 eV, lengths × 1.0131). Lengths, charges and moments are r²SCAN's. A route is a chain of hops that carries N on without end, at least partly along the named direction, and its migration barrier is its highest point over that defect's lowest form. Each migration barrier counts from the lowest state in its own cell, so where the boundary binds the mover it can have a higher one than the crystal and still carry more.", "known_errors": "In random cases without a gap, a second search, twice as hard and on another potential, changed the easiest direction's value by 0.03 eV on average (2% of the mean value), and by over 0.1 eV in 4 of 32, and the other direction's by 0.02 eV on average (1% of the mean value), and by over 0.1 eV in 3 of 32. In tests, mostly of metals' grain boundaries, a new search in a cell of about twice the area changed the easiest direction's value by 0.15 eV on average (8% of the mean value), and by over 0.1 eV in 7 of 12, and the other direction's by 0.13 eV on average (6% of the mean value), and by over 0.1 eV in 3 of 11. One ordered boundary or interface at 0 K isn't a real one, which is more disordered and has many routes.", "lab_check": "Too few measurements could be compared to pass or fail our migration barriers in conducting compounds. The mean error of r²SCAN was 1.56 eV for 3 loosely measured activation energies of guests in films of TiN (205% of their size, with all of ours too high). Such measurements disagree widely, and a film may have open gaps between its grains.", "clean_boundary": {"method": "r²SCAN", "crystal": "CsCl type", "sigma": 7, "disorientation_deg": 38.21, "energy_J_m2": 1.542, "excess_volume_A": 0.24, "work_of_separation_J_m2": 3.82, "roomiest_hole_radius_A": 1.94, "roomiest_hole_radius_in_the_bulk_A": 1.67, "repeat_in_coincidence_cells": 1, "found_by": "A search of 764 trials on interatomic potentials, ranked by the learned PET-MAD, varied the grains' slide, the boundary's number of atoms and its repeat, at the crystal's composition. r²SCAN relaxed the lowest candidates, and this is the lowest of those that ended soundly, or the simplest that ties with it."}, "in_the_perfect_crystal": [{"defect": "N as an interstitial", "searched": {"PET-MAD": {"starts": 23, "forms": 2, "paths": 15}, "r²SCAN": {"forms": 2, "paths": 1}}, "forms": [{"form": "A", "N": {"neighbours_A": {"Al": [1.83, 1.83], "Ru": [2.1, 2.1, 2.1, 2.1]}, "next_atom_beyond_those_A": 3.36, "Voronoi_volume_A3": 8.0, "Bader_charge_e": -1.76}, "over_the_lowest_form_eV": {"r²SCAN": 0.0}}, {"form": "B", "N": {"neighbours_A": {"Ru": [1.79, 1.79], "Al": [2.21, 2.21, 2.21, 2.21]}, "next_atom_beyond_those_A": 3.33, "Voronoi_volume_A3": 8.7, "Bader_charge_e": -1.59}, "over_the_lowest_form_eV": {"r²SCAN": 1.58}}], "main_hops": [{"hop": 1, "between_forms": ["A", "B"], "atoms_that_move_A": [["N", 1.49]], "N_at_the_top": {"neighbours_A": {"Ru": [1.83, 1.83], "Al": [1.97, 1.97]}, "next_atom_beyond_those_A": 2.59, "Voronoi_volume_A3": 8.9, "Bader_charge_e": -1.58}, "top_over_its_two_ends_eV": {"r²SCAN": [1.97, 0.39]}, "top_over_the_lowest_form_eV": {"r²SCAN": 1.97}}], "lowest_route_in_any_direction": {"hops_in_a_repeat": 2, "repeat_A": 2.98, "highest_hop": 1, "migration_barrier_eV": {"r²SCAN": 1.97, "PBEsol": 1.8, "RPBE": 1.64}}}], "at_the_boundary": [{"defect": "N as an interstitial", "searched": {"PET-MAD": {"starts": 222, "forms": 73, "paths": 905}, "r²SCAN": {"forms": 16, "paths": 18, "further_tops_looked_at": 34}}, "forms": [{"form": "A", "N": {"height_A": 0.1, "neighbours_A": {"Al": [1.98, 2.0], "Ru": [2.01, 2.01, 2.02, 2.02]}, "next_atom_beyond_those_A": 3.14, "Voronoi_volume_A3": 8.2, "Bader_charge_e": -1.6}, "over_the_lowest_form_eV": {"r²SCAN": 0.0}}, {"form": "B", "N": {"height_A": 1.15, "neighbours_A": {"Ru": [1.94, 1.96, 2.07, 2.49], "Al": [2.01, 2.02]}, "next_atom_beyond_those_A": 3.16, "Voronoi_volume_A3": 9.3, "Bader_charge_e": -1.54}, "over_the_lowest_form_eV": {"r²SCAN": 0.41}}, {"form": "C", "N": {"height_A": 1.32, "neighbours_A": {"Al": [1.97, 1.97], "Ru": [2.02, 2.12, 2.13, 2.26]}, "next_atom_beyond_those_A": 3.04, "Voronoi_volume_A3": 9.2, "Bader_charge_e": -1.63}, "over_the_lowest_form_eV": {"r²SCAN": 0.5}}, {"form": "D", "N": {"height_A": 0.07, "neighbours_A": {"Ru": [1.88, 1.89, 1.98], "Al": [1.9]}, "next_atom_beyond_those_A": 2.62, "Voronoi_volume_A3": 10.3, "Bader_charge_e": -1.36}, "over_the_lowest_form_eV": {"r²SCAN": 0.72}}, {"form": "E", "N": {"height_A": 1.21, "neighbours_A": {"Al": [1.93, 2.08, 2.22], "Ru": [2.0, 2.18, 2.18, 2.51]}, "next_atom_beyond_those_A": 3.17, "Voronoi_volume_A3": 9.4, "Bader_charge_e": -1.64}, "over_the_lowest_form_eV": {"r²SCAN": 1.14}}, {"form": "F", "N": {"height_A": 0.49, "neighbours_A": {"Al": [1.88, 2.08], "Ru": [1.92, 1.96, 2.01]}, "next_atom_beyond_those_A": 2.56, "Voronoi_volume_A3": 9.0, "Bader_charge_e": -1.6}, "over_the_lowest_form_eV": {"r²SCAN": 1.77}}], "main_hops": [{"hop": 1, "between_forms": ["B", "C"], "atoms_that_move_A": [["N", 1.78]], "N_at_the_top": {"height_A": 1.12, "neighbours_A": {"Al": [1.92], "Ru": [1.98, 2.01]}, "next_atom_beyond_those_A": 2.32, "Voronoi_volume_A3": 10.2, "Bader_charge_e": -1.38}, "top_over_its_two_ends_eV": {"r²SCAN": [0.41, 0.32]}, "top_over_the_lowest_form_eV": {"r²SCAN": 0.82}}, {"hop": 2, "between_forms": ["E", "B"], "atoms_that_move_A": [["N", 1.77]], "N_at_the_top": {"height_A": 1.12, "neighbours_A": {"Al": [1.92, 2.23, 2.4], "Ru": [1.97, 2.08, 2.16]}, "next_atom_beyond_those_A": 2.86, "Voronoi_volume_A3": 9.9, "Bader_charge_e": -1.54}, "top_over_its_two_ends_eV": {"r²SCAN": [0.02, 0.76]}, "top_over_the_lowest_form_eV": {"r²SCAN": 1.16}}, {"hop": 3, "between_forms": ["D", "C"], "atoms_that_move_A": [["N", 1.63]], "N_at_the_top": {"height_A": 0.69, "neighbours_A": {"Ru": [1.9, 1.94], "Al": [1.91, 2.23]}, "next_atom_beyond_those_A": 2.77, "Voronoi_volume_A3": 10.6, "Bader_charge_e": -1.48}, "top_over_its_two_ends_eV": {"r²SCAN": [0.71, 0.92]}, "top_over_the_lowest_form_eV": {"r²SCAN": 1.42}}, {"hop": 4, "between_forms": ["E", "C"], "atoms_that_move_A": [["N", 2.17]], "N_at_the_top": {"height_A": 1.21, "neighbours_A": {"Al": [1.95, 2.01, 2.17], "Ru": [1.98, 2.04]}, "next_atom_beyond_those_A": 2.74, "Voronoi_volume_A3": 10.1, "Bader_charge_e": -1.69}, "top_over_its_two_ends_eV": {"r²SCAN": [0.3, 0.93]}, "top_over_the_lowest_form_eV": {"r²SCAN": 1.44}}, {"hop": 5, "between_forms": ["A", "F"], "atoms_that_move_A": [["N", 1.7]], "N_at_the_top": {"height_A": 0.33, "neighbours_A": {"Ru": [1.86, 1.89, 1.97], "Al": [2.03]}, "next_atom_beyond_those_A": 2.29, "Voronoi_volume_A3": 8.7, "Bader_charge_e": -1.45}, "top_over_its_two_ends_eV": {"r²SCAN": [1.95, 0.18]}, "top_over_the_lowest_form_eV": {"r²SCAN": 1.95}}, {"hop": 6, "between_forms": ["E", "F"], "atoms_that_move_A": [["N", 2.47]], "N_at_the_top": {"height_A": 0.76, "neighbours_A": {"Al": [1.83, 1.98], "Ru": [1.91, 2.03, 2.27, 2.39]}, "next_atom_beyond_those_A": 3.04, "Voronoi_volume_A3": 9.1, "Bader_charge_e": -1.6}, "top_over_its_two_ends_eV": {"r²SCAN": [0.82, 0.19]}, "top_over_the_lowest_form_eV": {"r²SCAN": 1.96}}], "lowest_route_along_[-111]": {"hops_in_a_repeat": 3, "repeat_A": {"[-111]": 5.17, "[1-45]": 0.0}, "highest_hop": 4, "migration_barrier_eV": {"r²SCAN": 1.44, "PBEsol": 1.37, "RPBE": 1.25}}, "lowest_route_along_[1-45]": {"hops_in_a_repeat": 5, "repeat_A": {"[-111]": 1.72, "[1-45]": 6.44}, "highest_hop": 6, "migration_barrier_eV": {"r²SCAN": 1.96, "PBEsol": 2.05, "RPBE": 1.81}}}], "result": {"in the perfect crystal": {"migration_barrier_eV": {"r²SCAN": 1.97, "PBEsol": 1.8, "RPBE": 1.64}}, "along [-111]": {"migration_barrier_eV": {"r²SCAN": 1.44, "PBEsol": 1.37, "RPBE": 1.25}}, "along [1-45]": {"migration_barrier_eV": {"r²SCAN": 1.96, "PBEsol": 2.05, "RPBE": 1.81}}, "segregation_energy_eV_negative_if_bound": {"r²SCAN": -0.68, "PBEsol": -0.79, "RPBE": -0.7}, "easiest_top_over_the_lowest_state_in_the_perfect_crystal_eV": {"r²SCAN": 0.75, "PBEsol": 0.58, "RPBE": 0.55}, "easiest_direction_less_the_perfect_crystal_eV": {"r²SCAN": -0.54, "PBEsol": -0.43, "RPBE": -0.39}, "agreement": "The methods agree on the sign. In r²SCAN, PBEsol and RPBE the migration barrier is lower along the boundary. They span 0.15 eV, or 28% of the largest.", "with_the_segregation_energy_counted": {"about": "That difference plus the segregation energy is the change in the activation energy of the flux that this defect carries, while it's dilute and in equilibrium with the perfect crystal. A strongly bound one soon fills its sites, and then gains less. Another defect may carry more.", "easiest_direction_less_the_perfect_crystal_eV": {"r²SCAN": -1.22, "PBEsol": -1.22, "RPBE": -1.09}, "agreement": "The methods agree on the sign. In r²SCAN, PBEsol and RPBE that flux has a lower activation energy along the boundary. They span 0.13 eV, or 11% of the largest."}, "log10_rates": {"about": "The common logarithm of (kT/h) exp(−E/kT), per second, with that migration barrier as E. The prefactor is assumed, and entropies and correlation are left out, so it may be off by a few powers of ten. It's for a defect that is already there.", "at_100_C": {"easiest direction": {"r²SCAN": -6.6, "PBEsol": -5.6, "RPBE": -4.0, "spread": 2.6}, "perfect crystal": {"r²SCAN": -13.7, "PBEsol": -11.4, "RPBE": -9.3, "spread": 4.4}}, "at_400_C": {"easiest direction": {"r²SCAN": 2.4, "PBEsol": 2.9, "RPBE": 3.8, "spread": 1.4}, "perfect crystal": {"r²SCAN": -1.6, "PBEsol": -0.3, "RPBE": 0.9, "spread": 2.5}}}}, "structures": {"of": "N as an interstitial, at the boundary, relaxed in r²SCAN", "cell_A": [[8.6113, -6.4441, 0.0], [6.889, 6.4441, 0.0], [0.0, 0.0, 24.3946]], "boundary_at_z_A": 12.2, "symbols": "Ru Al Al Ru Al Ru Al Ru Ru Al Al Ru Al Ru Al Ru Ru Al Al Ru Al Ru Al Ru Ru Al Ru Al Ru Al Ru Al Al Ru Al Ru Ru Al Al Ru Al Ru Al Ru Al Ru Al Ru Al Ru Al Ru Ru Al Ru Al Ru Al Ru Al Ru Al Al Ru Al Ru Ru Al Al Ru Al Ru Al Ru Al Ru Ru Al Ru Al Ru Al Ru Al Al Ru Al Ru Ru Al Al Ru Al Ru Al Ru Al Ru Al Ru Al Ru Al Ru Ru Al Ru Al Ru Al Ru Al Ru Al Al Ru Al Ru Ru Al Al Ru Al Ru Al Ru Al Ru Ru Al Ru Al Ru Al Ru Al Al Ru Al Ru Ru Al Al Ru Al Ru Al Ru Al Ru Al Ru Al Ru Al Ru Ru Al Ru Al Ru Al Ru Al Ru Al Al Ru Al Ru Ru Al Al Ru Al Ru Al Ru Al Ru N", "lowest_form_A": [[5.15, 5.4, 1.2], [2.59, 5.36, 1.29], [2.49, 5.55, 22.92], [5.05, 5.54, 22.98], [6.0, 3.39, 24.08], [3.42, 3.36, 24.21], [4.2, 0.96, 24.32], [1.65, 1.0, 24.38], [10.31, 5.4, 1.2], [7.76, 5.36, 1.29], [7.66, 5.55, 22.92], [10.21, 5.54, 22.98], [11.16, 3.39, 24.08], [8.59, 3.36, 24.21], [9.37, 0.96, 24.32], [6.82, 1.0, 24.38], [15.48, 5.4, 1.2], [12.93, 5.36, 1.29], [12.82, 5.55, 22.92], [15.38, 5.54, 22.98], [16.33, 3.39, 24.08], [13.75, 3.36, 24.21], [14.54, 0.96, 24.32], [11.98, 1.0, 24.38], [5.31, 1.31, 2.07], [2.76, 1.31, 2.18], [1.65, 3.57, 2.7], [4.24, 3.6, 2.75], [3.46, 5.9, 3.61], [6.05, 5.9, 3.62], [3.51, 1.78, 4.45], [0.93, 1.78, 4.46], [2.57, 4.06, 5.14], [5.17, 4.07, 5.16], [4.33, 6.38, 5.99], [1.75, 6.37, 6.0], [1.77, 2.24, 6.81], [4.37, 2.24, 6.84], [6.04, 4.54, 7.54], [3.46, 4.53, 7.54], [0.88, 0.38, 8.35], [3.47, 0.39, 8.36], [2.7, 2.73, 9.16], [5.27, 2.74, 9.24], [4.24, 5.0, 9.87], [1.69, 4.94, 9.97], [4.49, 0.86, 10.56], [1.76, 0.97, 10.74], [0.8, 3.12, 11.92], [3.44, 3.13, 11.84], [2.58, 5.56, 12.14], [5.11, 5.46, 12.15], [1.74, 1.09, 13.44], [4.46, 0.99, 13.63], [1.6, 5.09, 14.31], [4.16, 5.15, 14.39], [5.25, 2.9, 14.93], [2.67, 2.84, 15.07], [3.44, 0.53, 15.84], [0.85, 0.53, 15.86], [3.4, 4.67, 16.68], [5.98, 4.68, 16.71], [4.33, 2.39, 17.38], [1.72, 2.37, 17.42], [2.56, 0.07, 18.23], [5.14, 0.08, 18.23], [5.11, 4.22, 19.07], [2.52, 4.22, 19.07], [0.85, 1.92, 19.79], [3.44, 1.93, 19.78], [6.0, 6.08, 20.6], [3.4, 6.06, 20.6], [4.18, 3.74, 21.46], [1.61, 3.75, 21.48], [2.63, 1.49, 22.1], [5.19, 1.5, 22.18], [10.48, 1.32, 2.07], [7.92, 1.31, 2.18], [6.82, 3.56, 2.7], [9.4, 3.6, 2.75], [8.62, 5.9, 3.61], [11.22, 5.9, 3.62], [8.68, 1.78, 4.45], [6.1, 1.77, 4.48], [7.73, 4.06, 5.15], [10.33, 4.06, 5.17], [9.49, 6.36, 5.99], [6.91, 6.37, 5.99], [6.94, 2.24, 6.84], [9.54, 2.24, 6.85], [11.2, 4.53, 7.55], [8.62, 4.51, 7.56], [6.06, 0.37, 8.36], [8.64, 0.39, 8.39], [7.87, 2.72, 9.24], [10.44, 2.7, 9.28], [9.43, 4.95, 9.89], [6.86, 4.98, 9.95], [9.54, 0.91, 10.71], [6.99, 0.94, 10.78], [6.08, 3.09, 11.91], [8.63, 3.1, 12.06], [7.71, 5.5, 12.13], [10.24, 5.57, 12.13], [6.95, 1.05, 13.41], [9.5, 1.05, 13.5], [6.78, 5.1, 14.31], [9.35, 5.1, 14.36], [10.42, 2.85, 14.92], [7.84, 2.83, 14.98], [8.61, 0.53, 15.83], [6.03, 0.52, 15.85], [8.57, 4.66, 16.66], [11.14, 4.67, 16.7], [9.49, 2.38, 17.37], [6.89, 2.38, 17.39], [7.73, 0.08, 18.22], [10.31, 0.08, 18.22], [10.28, 4.21, 19.06], [7.69, 4.21, 19.05], [6.02, 1.92, 19.77], [8.6, 1.94, 19.78], [11.16, 6.08, 20.6], [8.57, 6.06, 20.6], [9.35, 3.74, 21.46], [6.78, 3.75, 21.47], [7.8, 1.49, 22.1], [10.36, 1.5, 22.18], [15.64, 1.31, 2.07], [13.09, 1.31, 2.18], [11.98, 3.56, 2.7], [14.57, 3.6, 2.75], [13.79, 5.9, 3.62], [16.38, 5.9, 3.62], [13.84, 1.79, 4.45], [11.26, 1.77, 4.48], [12.9, 4.06, 5.15], [15.5, 4.07, 5.17], [14.66, 6.37, 6.0], [12.08, 6.37, 6.0], [12.1, 2.23, 6.84], [14.7, 2.24, 6.84], [16.37, 4.53, 7.56], [13.79, 4.51, 7.56], [11.21, 0.37, 8.39], [13.8, 0.4, 8.38], [13.04, 2.72, 9.23], [15.6, 2.7, 9.26], [14.59, 4.96, 9.89], [12.04, 4.93, 9.96], [14.67, 0.91, 10.72], [12.13, 0.98, 10.79], [11.2, 3.17, 11.98], [13.75, 3.11, 12.05], [12.93, 5.52, 12.14], [15.49, 5.5, 12.16], [12.09, 1.07, 13.41], [14.64, 1.04, 13.48], [11.97, 5.04, 14.3], [14.49, 5.11, 14.38], [15.58, 2.85, 14.92], [13.02, 2.82, 15.0], [13.78, 0.54, 15.84], [11.18, 0.53, 15.84], [13.74, 4.65, 16.68], [16.31, 4.66, 16.7], [14.66, 2.38, 17.38], [12.05, 2.38, 17.39], [12.9, 0.08, 18.22], [15.48, 0.08, 18.23], [15.45, 4.22, 19.06], [12.85, 4.21, 19.06], [11.19, 1.92, 19.77], [13.76, 1.94, 19.78], [16.33, 6.08, 20.6], [13.74, 6.06, 20.6], [14.52, 3.74, 21.46], [11.95, 3.75, 21.48], [12.96, 1.49, 22.1], [15.53, 1.5, 22.18], [3.23, 1.14, 12.1]], "top_of_the_easiest_route_A": [[5.15, 5.4, 1.2], [2.59, 5.36, 1.29], [2.49, 5.55, 22.92], [5.05, 5.54, 22.98], [6.0, 3.39, 24.08], [3.42, 3.36, 24.21], [4.2, 0.96, 24.32], [1.65, 1.0, 24.38], [10.31, 5.4, 1.2], [7.76, 5.36, 1.29], [7.66, 5.55, 22.92], [10.21, 5.54, 22.98], [11.16, 3.39, 24.08], [8.59, 3.36, 24.21], [9.37, 0.96, 24.32], [6.82, 1.0, 24.38], [15.48, 5.4, 1.2], [12.93, 5.36, 1.29], [12.82, 5.55, 22.92], [15.38, 5.54, 22.98], [16.33, 3.39, 24.08], [13.75, 3.36, 24.21], [14.54, 0.96, 24.32], [11.98, 1.0, 24.38], [5.31, 1.29, 2.07], [2.76, 1.29, 2.18], [1.66, 3.54, 2.69], [4.25, 3.58, 2.74], [3.46, 5.87, 3.62], [6.06, 5.87, 3.62], [3.52, 1.75, 4.45], [0.94, 1.74, 4.47], [2.58, 4.02, 5.14], [5.18, 4.02, 5.16], [4.35, 6.33, 6.0], [1.77, 6.32, 6.0], [1.79, 2.18, 6.82], [4.39, 2.18, 6.83], [6.05, 4.47, 7.55], [3.48, 4.47, 7.55], [0.91, 0.31, 8.37], [3.5, 0.32, 8.36], [2.72, 2.65, 9.19], [5.29, 2.63, 9.24], [4.29, 4.89, 9.88], [1.74, 4.89, 9.96], [4.43, 0.8, 10.68], [1.86, 0.86, 10.74], [0.85, 3.04, 11.71], [3.5, 3.02, 11.78], [2.6, 5.46, 12.15], [5.2, 5.42, 12.17], [1.74, 1.07, 13.36], [4.32, 1.06, 13.49], [1.62, 5.25, 14.4], [4.19, 5.23, 14.45], [5.24, 2.91, 14.96], [2.61, 2.87, 15.05], [3.42, 0.59, 15.82], [0.84, 0.59, 15.83], [3.37, 4.72, 16.7], [5.95, 4.73, 16.7], [4.29, 2.43, 17.39], [1.7, 2.42, 17.4], [2.55, 0.11, 18.21], [5.12, 0.12, 18.22], [5.1, 4.25, 19.06], [2.5, 4.24, 19.08], [0.84, 1.95, 19.78], [3.42, 1.96, 19.78], [5.99, 6.11, 20.6], [3.4, 6.09, 20.6], [4.17, 3.75, 21.45], [1.6, 3.77, 21.48], [2.62, 1.5, 22.11], [5.19, 1.52, 22.18], [10.48, 1.29, 2.08], [7.93, 1.29, 2.18], [6.83, 3.54, 2.69], [9.41, 3.57, 2.74], [8.63, 5.87, 3.61], [11.23, 5.87, 3.62], [8.69, 1.75, 4.45], [6.11, 1.74, 4.47], [7.75, 4.02, 5.14], [10.35, 4.02, 5.16], [9.52, 6.32, 5.99], [6.93, 6.32, 6.0], [6.97, 2.18, 6.83], [9.56, 2.18, 6.84], [11.22, 4.47, 7.55], [8.64, 4.46, 7.55], [6.08, 0.31, 8.38], [8.67, 0.33, 8.38], [7.89, 2.65, 9.24], [10.45, 2.64, 9.26], [9.46, 4.91, 9.88], [6.9, 4.9, 9.95], [9.58, 0.84, 10.71], [7.03, 0.85, 10.76], [6.1, 3.04, 11.75], [8.65, 3.08, 11.98], [7.81, 5.48, 12.12], [10.38, 5.41, 12.18], [6.9, 1.07, 13.39], [9.44, 1.08, 13.49], [6.76, 5.15, 14.3], [9.3, 5.18, 14.39], [10.38, 2.91, 14.89], [7.81, 2.88, 14.95], [8.59, 0.59, 15.84], [6.0, 0.57, 15.83], [8.54, 4.7, 16.66], [11.1, 4.71, 16.69], [9.47, 2.44, 17.37], [6.86, 2.43, 17.38], [7.7, 0.12, 18.22], [10.29, 0.11, 18.22], [10.27, 4.25, 19.06], [7.67, 4.25, 19.06], [6.0, 1.95, 19.77], [8.58, 1.97, 19.77], [11.15, 6.11, 20.6], [8.56, 6.09, 20.6], [9.34, 3.75, 21.45], [6.77, 3.77, 21.47], [7.79, 1.51, 22.1], [10.36, 1.52, 22.18], [15.64, 1.29, 2.07], [13.09, 1.29, 2.18], [11.99, 3.54, 2.69], [14.58, 3.58, 2.74], [13.8, 5.87, 3.62], [16.39, 5.87, 3.63], [13.86, 1.75, 4.45], [11.28, 1.74, 4.48], [12.92, 4.02, 5.15], [15.52, 4.02, 5.17], [14.68, 6.32, 6.0], [12.1, 6.32, 6.0], [12.13, 2.18, 6.84], [14.72, 2.18, 6.83], [16.39, 4.47, 7.55], [13.81, 4.46, 7.56], [11.25, 0.32, 8.39], [13.83, 0.33, 8.38], [13.04, 2.64, 9.24], [15.6, 2.63, 9.23], [14.63, 4.9, 9.89], [12.06, 4.89, 9.96], [14.74, 0.83, 10.71], [12.18, 0.85, 10.79], [11.23, 3.02, 11.83], [13.8, 3.05, 11.98], [12.98, 5.47, 12.14], [15.5, 5.42, 12.18], [12.06, 1.05, 13.41], [14.62, 1.07, 13.48], [11.91, 5.15, 14.29], [14.49, 5.19, 14.4], [15.53, 2.92, 14.88], [12.96, 2.88, 14.96], [13.78, 0.61, 15.85], [11.18, 0.64, 15.88], [13.7, 4.7, 16.66], [16.26, 4.7, 16.71], [14.64, 2.44, 17.38], [12.04, 2.44, 17.4], [12.88, 0.13, 18.23], [15.47, 0.12, 18.22], [15.43, 4.25, 19.07], [12.84, 4.26, 19.07], [11.17, 1.95, 19.77], [13.75, 1.97, 19.78], [16.32, 6.11, 20.6], [13.73, 6.09, 20.6], [14.5, 3.75, 21.46], [11.94, 3.77, 21.47], [12.96, 1.51, 22.1], [15.52, 1.51, 22.18], [2.81, 3.92, 13.41]]}, "run_times": ["search for forms and paths on the learned potential PET-MAD, 2 runs (181 atoms): 33 to 8,177 s each on 16 vCPUs (AMD EPYC, AMD EPYC 9755).", "r²SCAN relaxations of forms, paths and saddles in the DFT code, 52 runs (129 to 181 atoms): 253 to 12,399 s each on 8 vCPUs (AMD EPYC, AMD EPYC 9755, Intel Xeon, Intel Xeon 6975P-C).", "search for forms and paths on the learned potential PET-MAD, 21 runs (129 to 181 atoms): 2 to 2,923 s each on 8 vCPUs (AMD EPYC, AMD EPYC 9755, Intel Xeon).", "r²SCAN relaxations of forms, paths and saddles in the DFT code, 7 runs (181 atoms): 14 to 62 s each on one H100.", "force constants on the learned potential PET-MAD, from which DFT's optimiser starts, 4 runs (181 atoms): 60 to 108 s each on 8 vCPUs (AMD EPYC 9755).", "r²SCAN single point, with a search for lower electronic states, in the DFT code, 16 runs (129 to 181 atoms): 36 to 64 s each on one H100.", "PBEsol stresses of the perfect crystal, for its lattice, in the DFT code (2 atoms): 5 s on 16 vCPUs (AMD EPYC).", "PBEsol single point, with a search for lower electronic states, in the DFT code, 7 runs (129 to 181 atoms): 23 to 34 s each on one H100.", "RPBE stresses of the perfect crystal, for its lattice, in the DFT code (2 atoms): 5 s on 16 vCPUs (AMD EPYC).", "RPBE single point, with a search for lower electronic states, in the DFT code, 7 runs (129 to 181 atoms): 26 to 40 s each on one H100.", "r²SCAN single point, with a search for lower electronic states, in the DFT code (128 atoms): 307 s on 16 vCPUs (AMD EPYC).", "PBEsol single point, with a search for lower electronic states, in the DFT code (128 atoms): 22 s on one H200.", "RPBE single point, with a search for lower electronic states, in the DFT code (128 atoms): 21 s on one H200."]}